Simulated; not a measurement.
{"formula": "TaNbMo2", "space_group": "P4/mmm", "property": "optical response and colour of a metal", "method": {"name": "r²SCAN", "program": "dft", "known_error": "In our tests on 21 metals, its reflectance near 633 nm missed the measured one by 4 percentage points in the median, but by 19 to 28 in copper, TiN and AuAl₂, and in an earlier test by 38 in VN."}, "notes": ["The spectrum is that of independent particles, without local fields or spin–orbit coupling. The free electrons' damping isn't calculated, but taken as 0.1 eV. The transitions between bands are smeared by 0.1 eV, and their lifetimes, which would smooth peaks and dips, are left out.", "A reflectance is a flat surface's at normal incidence, and the colour is that of its mirror reflection in daylight. They and ε are means over polarisations. The film is free-standing and has that mean ε, and the sunlight is AM1.5G. The sphere is far smaller than the wavelength, and a value for a range is a mean over photon energy.", "The lowest plasmon is taken as the first energy at which ε₁ rises through zero with an ε₂ under 2, or under 5 if that zero is sharp. The strongest peak of energy loss can lie far higher. Over 8 eV ε₁ often grazes zero, so the plasmon can be many eV wide, and another zero could have counted. Its energy hasn't been tested against measurement."], "structure": {"cell": {"a": 3.216, "c": 6.439}, "sites": [["Ta", "1a", 0, 0, 0], ["Nb", "1b", 0, 0, 0.5], ["Mo", "2h", 0.5, 0.5, 0.2503]], "relaxed_in": "r²SCAN", "starting_structure": "a calculated one from the Open Quantum Materials Database"}, "values": {"unscreened_plasma_energy_of_free_electrons_eV": 7.96, "polarisation_of_plasmon_and_onset": "none, as they are those of the mean ε", "lowest_plasmon_eV": 11.23, "interband_onset_eV": null, "reflectance_percent": {"450 nm": 53, "550 nm": 52, "633 nm": 56, "650 nm": 58}, "permittivity_at_633_nm": {"ε1": -3.5, "ε2": 18}, "interband_ε2": {"0.5 eV": 55, "0.75 eV": 34, "1 eV": 29, "1.25 eV": 29, "1.5 eV": 23, "2 eV": 17, "3 eV": 21, "5 eV": 19}, "plasmonic_quality_−ε1/ε2_at_633_nm": 0.2, "colour_CIELAB": {"L*": 78, "a*": 3, "b*": -1, "C*": 3}, "sunlight_absorbed_by_an_opaque_piece_percent": 33, "daylight_through_a_10_nm_film_percent": 23, "width_of_hyperbolic_range_eV": 0.0, "absorption_of_a_small_sphere_in_water_um2_per_um3": {"400 to 700 nm": 12, "700 to 1350 nm": 3.9}, "mean_interband_ε2_from_800_to_2500_nm": 32}, "ground_state": {"method": "r²SCAN", "program": "dft", "energy_above_hull_meV_per_atom": 1, "magnetic_order": "none"}, "notes_on_the_results": {"notes": ["The free electrons' plasma energy is 7.96 eV (8.0 across c and 7.9 along c). The mean ε₁ first rises through zero at 2.16 eV, but with an ε₂ of 18 that is too damped to count as a plasmon. The lowest zero that is sharp, or has little loss, is the plasmon at 11.23 eV.", "Up to 8 eV, the mean ε₂ of the transitions between bands has local peaks of 22 at 2.8 eV and 24 at 4.2 eV. It is already over 1 at 0.3 eV, the lowest energy that is looked at, so no onset is given. A clear window, in which it stays under 1 just above the plasmon, is looked for only where the plasmon lies under 5 eV.", "The absorption of a small sphere of it in water has no strong, clear peak between 0.5 and 5 eV, but rises to 28 μm² per μm³ by 5 eV. The sphere's plasmon needs ε₁ near −3.5 and a small ε₂."]}, "run_times": {"this_property": ["r²SCAN single point with independent-particle optics (4 atoms, 968 k-points, 41 empty bands, k·p interpolation between the k-points): 6.1 min on 4 vCPUs (AMD EPYC)."]}}